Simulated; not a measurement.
{"formula": "HfGa3", "space_group": "I4/mmm", "property": "phonon-limited electrical resistivity", "method": {"name": "Harmonic phonons and their coupling to the electrons by linear response in r²SCAN, without spin–orbit coupling, and then the Boltzmann equation, whose result our own script scales to the converged plasma energy", "program": "dft", "known_error": "In our tests it gave 0.35 to 1.6 times the measured resistivities of 37 compounds, and typically 0.85 times."}, "notes": ["The mesh of phonons stands for a supercell 12 Å wide. The electrons' smearing of 0.4 eV, with which the phonons were calculated, can hide a weak charge-density wave. For the sums over the Fermi surface, the phonons and their coupling were interpolated onto a much denser mesh.", "The resistivity that is given without an axis is the inverse of the conductivity's mean over directions, the mean free path is a mean too, and the plasma energy a root mean square.", "In our tests on 20 superconductors, λ in r²SCAN was typically 1.5 times the value inferred from experiment."], "caution": "Some of these results are doubtful; see the notes after them.", "values": {"resistivity_300K_microohm_cm": 12, "resistivity_by_axis_300K_microohm_cm": {"a": 11, "c": 12}, "resistivity_rise_300K_percent_per_K": 0.36, "resistivity_77K_microohm_cm": 2.0, "resistivity_of_8nm_wire_along_best_of_three_axes_300K_microohm_cm": 30, "current_weighted_mean_free_path_300K_nm": 14, "drude_lifetime_300K_fs": 14, "electronic_thermal_conductivity_by_wiedemann_franz_300K_W_per_m_K": 64, "plasma_energy_eV": 5.6, "plasma_energy_by_axis_eV": {"a": 5.7, "c": 5.2}, "root_mean_square_fermi_speed_1e6_m_per_s": 0.91, "states_of_both_spins_at_fermi_level_per_eV_per_atom": 0.24, "electron_phonon_coupling_lambda": 0.29, "transport_electron_phonon_coupling": 0.31, "phonon_energy_below_which_half_of_the_transport_coupling_lies_meV": 15, "phonon_energy_below_which_half_of_the_resistivity_at_77K_lies_meV": 13}, "structure": {"cell": {"a": 3.858, "c": 9.023}, "sites": [["Hf", "2a", 0, 0, 0], ["Ga", "2b", 0, 0, 0.5], ["Ga", "4d", 0, 0.5, 0.25]], "relaxed_in": "r²SCAN", "starting_structure": "a measured one from the Crystallography Open Database"}, "ground_state": {"method": "r²SCAN", "program": "dft", "energy_above_hull_meV_per_atom": 0, "magnetic_order": "none"}, "notes_on_the_results": {"notes": ["In μΩ cm, the resistivity is 1207 times the transport coupling, λ_tr, over the square of the plasma energy in eV, times 0.97 for how fully 300 K excites the phonons, and times 0.99 for the rest: the current favours the states that scatter least, and the bands change within kT of the Fermi level. The rise with temperature and the value at 77 K are by Ziman's formula, which at 77 K lay 10 to 80% above the full Boltzmann equation in our tests.", "The wire is a square one along c, the best of three directions at right angles, whose walls scatter every electron diffusely. Wires in other directions may differ: in our two tests on cubic metals, they gave up to 7% more in NiAl, and about twice as much in ReO₃.", "The mean free path isn't scaled to the converged plasma energy, and its convergence with the mesh for the Fermi surface wasn't checked. With an eighth of the points on the mesh for the Fermi surface, the resistivity comes out within 1%, and the wire's differs by 6%. The full mesh's density of states is within 3% of the converged one. The phonons' own mesh wasn't refined. The phonons were calculated directly at none of the wavevectors that would double the primitive cell, so an instability there could be missed."]}, "run_times": {"this_property": ["r²SCAN single point (4 atoms, 147 k-points): 5 s on 4 vCPUs (AMD EPYC).", "r²SCAN relaxation (4 atoms, 576 k-points, 3 steps): 9 s on 4 vCPUs (AMD EPYC).", "r²SCAN relaxation (4 atoms, 3,200 k-points, 3 steps): 8 s on 16 vCPUs (AMD EPYC).", "r²SCAN DFPT electron–phonon coupling with its ground state, Boltzmann resistivity and Eliashberg equations (4 atoms, 9×9×9 k-mesh, 3×3×3 q-mesh, 22×22×22 fine k- and q-mesh): 12 min on 60 vCPUs (AMD EPYC).", "Together these used 12 vCPU-hours."]}}